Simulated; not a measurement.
{"formula": "MgIr6Al5", "space_group": "Immm", "property": "orbital make-up of the electronic states", "method": {"name": "r²SCAN, with Löwdin's projections of the states", "program": "our DFT code", "known_error": "In our tests on 61 crystals, our DFT code and VASP agreed within 0.05 eV on a centre and 1 point on a share nine times in ten, but another choice of orbitals often changes a share by 10 to 60% of itself, and typically moves a centre by 0.1 eV, or by 0.3 for an early metal's d and 0.7 for a metal's p."}, "notes": ["Our DFT code projects the states on free atoms' orbitals, made orthogonal by Löwdin's method, and our own script averages over energy, so counts and shares are approximate.", "A shell's centre is the mean energy of the middle 80% of its filled states, over all its element's atoms, and its marks are the means around their 10% and 90% points. Its count includes its share of the bonds, so a formally empty shell has one too.", "Energies are from the Fermi level, and states are counted down to −12 eV, or −17 for Al 3p. A shell may have gaps between its marks, so its centre is a mean and needn't be a level. Weight in a distant band can pull a mark far out, and the centre too.", "Densities of states are of both spins, and are converged to about 5%, except beside narrow peaks and in dips. Those at the Fermi level are averaged over about 0.1 eV, so beside a steep edge they take in its tail.", "The rest of the states lies in shells that aren't named, such as most elements' outer s, or in no orbital, as between the atoms. Most metals' empty p shells aren't projected on, so their neighbours' counts and shares take in part of that weight.", "These states are calculated without spin–orbit coupling, which would split Ir 5d."], "structure": {"cell": {"a": 4.247, "b": 6.004, "c": 12.734}, "sites": [["Mg", "2a", 0, 0, 0], ["Ir", "4h", 0, 0.2431, 0.5], ["Ir", "8l", 0, 0.2535, 0.1693], ["Al", "2d", 0.5, 0, 0.5], ["Al", "4i", 0, 0, 0.3329], ["Al", "4j", 0.5, 0, 0.1641]], "relaxed_in": "r²SCAN", "starting_structure": "a calculated one from the Alexandria database"}, "values": {"filled_shells": {"Ir 5d": {"electrons_per_atom": 8.2, "centre_eV": -3.54, "lower_mark_eV": -6.1, "upper_mark_eV": -1.7}, "Al 3p": {"electrons_per_atom": 2.2, "centre_eV": -5.03, "lower_mark_eV": -8.8, "upper_mark_eV": -1.7}}, "states_at_the_fermi_level_per_eV_per_atom": 0.1, "mean_states_per_eV_per_atom_in_ranges_from_the_fermi_level": {"−1.5 to 0 eV": 0.27, "−0.3 to 0 eV": 0.12, "0 to 0.3 eV": 0.098, "0 to 1.5 eV": 0.33}, "shares_at_the_fermi_level_percent": {"Ir 5d": 56, "Al 3p": 24, "the rest": 20}, "states_at_the_fermi_level_per_eV_per_atom_of_its_element": {"Ir 5d": 0.12, "Al 3p": 0.06}}, "ground_state": {"method": "r²SCAN", "program": "our DFT code", "energy_above_hull_meV_per_atom": 0, "magnetic_order": "none"}, "notes_on_the_results": {"notes": ["Within 1.5 eV of the Fermi level the density of states, per eV and atom and averaged over about 0.1 eV, is highest (0.78) at +1.05 eV. Within 1.5 eV of the Fermi level it is lowest (0.091) at +0.30 eV."]}, "run_times": {"this_property": ["Our DFT code, r²SCAN single point with density of states (12 atoms, 9×9×9 k-mesh, 16×16×16 k-mesh for the density of states): 46 s on 16 vCPUs (AMD EPYC)."]}}